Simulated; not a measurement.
{"formula": "Ti4Ni2O", "space_group": "Fd-3m", "property": "vacancy", "of": {"defect": "Ni vacancy", "charge": 0}, "method": {"name": "r²SCAN supercell, relaxed in a fixed cell", "program": "dft", "known_error": "In 25 pure metals the vacancy's energy was 0.3 eV from the measured one on average and up to 1.1 eV off; no alloy or metallic compound was checked, and of magnetic compounds only two oxides, whose O vacancies were 0.3 and 0.9 eV too high."}, "notes": ["It is in a ferromagnetic supercell of 112 atoms that repeats every 11.3 Å.", "In the compound the chemical potential of Ni is at most its element's, and wherever it is lower, the vacancy costs less by as much.", "The remaining notes are on the crystal's structure and ground state.", "r²SCAN can give a metal moments that are too large, or that the real one lacks, and can choose the wrong order."], "structure": {"origin_choice": 2, "cell": {"a": 11.285}, "sites": [["Ti", "16c", 0, 0, 0], ["Ti", "48f", 0.4416, 0.125, 0.125], ["Ni", "32e", 0.207, 0.207, 0.207], ["O", "16d", 0.5, 0.5, 0.5]], "relaxed_in": "r²SCAN", "starting_structure": "a measured one from the Crystallography Open Database"}, "values": {"formation_energy_with_its_atom_put_in_its_element_eV": 1.95, "the_same_with_no_atom_moved_eV": 2.58, "element_as": "ferromagnetic fcc Ni (space group Fm-3m)", "change_of_net_moment_muB": -5.4}, "ground_state": {"method": "r²SCAN", "program": "dft", "energy_above_hull_meV_per_atom": 0, "magnetic_order": "ferromagnetic"}, "notes_on_the_results": {"notes": ["Relaxing moves the nearest atoms: 6 Ti by 0.01 to 0.27 Å inwards; 3 Ni by 0.21 Å outwards on average. The distances that shorten by 0.4 Å or more, to under 3.6 Å, are 3 Ti–Ti from 3.99 to 3.52 Å.", "A learned potential (PET-OMat) gave DFT its first guess, and found no other low minimum by pushing the atoms around this vacancy."]}, "run_times": {"this_property": ["Choice of a supercell: 2 s on 16 vCPUs (AMD EPYC).", "The learned potential PET-OMat, relaxations of a supercell with a vacancy (111 atoms, 1 defect position): 40 s on 16 vCPUs (Intel Xeon).", "r²SCAN relaxation in a fixed cell, 2 runs (3×3×3 k-mesh, spin-polarised): 6.5 min (112 atoms, 5 steps) and 10 min (111 atoms, 7 steps) on 16 vCPUs (AMD EPYC).", "r²SCAN single point, 3 runs (spin-polarised): from 16 s (28 atoms, 108 k-points) to 5.3 min (111 atoms, 3×3×3 k-mesh) on 16 vCPUs (AMD EPYC), summing to 6.1 min.", "r²SCAN single point (111 atoms, 5×5×5 k-mesh, spin-polarised): 8.6 min on 32 vCPUs (AMD EPYC).", "Together these used 11 vCPU-hours.", "Its runs, timed or not, include those on the perfect crystal, but not any shared ones behind its element's energy."]}}